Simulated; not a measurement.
{"formula": "Pu5Pb3", "space_group": "I4/mcm", "property": "relaxed structure and formation energy", "method": {"name": "r²SCAN", "program": "dft", "known_error": "On compounds of Pa to Cm in our tests, with or without rVV10, it missed over 50 measured formation enthalpies by 0.07 to 0.08 eV per atom and 147 volumes by 2.2% on average."}, "notes": ["A learned potential took the relaxation's first steps, and DFT finished it. No distortion of lower symmetry was looked for, except any that an order of spins or orbitals brings, so the crystal may be unstable against one.", "The values with spin–orbit coupling rest on a further run, with no atom moved and the spins started along c. All the others leave it out. With Pa to Cm we haven't tested the coupling's effect on the formation energy against measurement, and it can differ much between functionals and between programs.", "The hull is built from a list of measured and predicted phases of these elements, in the same method. Most of those were relaxed by a learned potential and then loosely by DFT, which in a few left the potential's cell as it was.", "In our tests the cohesive energies of Th to Cm missed by up to 1 eV per atom.", "Without spin–orbit coupling, which lowers free atoms of Tl, Pb, Bi and Po, the cohesive energy is too high.", "The density takes Pu's mass number as 244.", "The states at the Fermi level are averaged over about 0.1 eV.", "A label such as Pu1 counts that element's sites, in the structure's order.", "The formation energy is relative to distorted δ-Pu (not its usual form, antiferromagnetic in r²SCAN, unlike the real metal) and fcc Pb.", "A partly filled 5f shell has several states in r²SCAN, and a calculation can end in one that is up to 0.1 eV per atom above the lowest, with another gap and another ranking of the magnetic orders. In our tests, r²SCAN's volumes for metals with moments on plutonium ran from 6% too small to 10% too large.", "The moments on plutonium are the spins alone, without the orbital moment, which opposes the spin and is usually as large or larger. The real moments on plutonium, and their order, may be quite different, and in many such metals they vanish. With five 5f electrons plutonium's real moment is about 1 μB at most, and with six it is zero, so a larger spin here doesn't mean a larger real moment.", "Plutonium has no stable isotope, so this crystal is radioactive.", "DFT can miss strong correlation in the 5f bands of plutonium, so the real states at the Fermi level may be quite different.", "r²SCAN can give a metal moments that are too large, or that the real one lacks, and can choose the wrong order."], "caution": "Some of these results are doubtful; see the notes after them.", "values": {"formation_energy_eV_per_atom": -0.452, "energy_above_hull_meV_per_atom": 25, "cohesive_energy_eV_per_atom": 3.53, "band_gap_eV": 0.0, "states_at_fermi_level_per_eV_per_atom": 1.11, "unenhanced_sommerfeld_coefficient_mJ_per_K2_per_mol_of_atoms": 2.62, "density_g_per_cm3": 12.99, "volume_Å3_per_atom": 29.42, "magnetic_order": "ferromagnetic", "kind_of_order_is_decided_in_this_method": true, "net_moment_μB_per_formula_unit": 29.23, "formation_energy_with_spin_orbit_eV_per_atom": -0.426, "band_gap_with_spin_orbit_eV": 0.0, "states_at_fermi_level_with_spin_orbit_per_eV_per_atom": 1.48, "dimensions_of_bonding": 3, "is_polar": false, "nearest_neighbours_Å": {"Pb–Pb": 3.02, "Pu–Pu": 3.02, "Pu–Pb": 3.23}, "neighbours": {"Pu1": "10 Pu (2 at 3.02 and 8 at 3.88 Å) and 4 Pb at 3.23 Å", "Pu2": "6 Pb (1 at 3.28, 3 at 3.37 and 2 at 3.47 Å) and 7 Pu at 3.37 to 3.93 Å", "Pb1": "2 Pb at 3.02 Å (180° apart) and 8 Pu at 3.37 Å", "Pb2": "10 Pu at 3.23 to 3.47 Å"}, "lowest_mixture_of_other_formulas": [{"formula": "Pu5Pb4", "space_group": "P6_3/mcm", "share_of_atoms": 0.643, "formation_energy_eV_per_atom": -0.481, "structure_is_by_analogy": true}, {"formula": "Pu3Pb", "space_group": "Pm-3m", "share_of_atoms": 0.357, "formation_energy_eV_per_atom": -0.47}], "energy_above_that_mixture_meV_per_atom": 25}, "structure": {"cell": {"a": 12.489, "c": 6.036}, "sites": [["Pu", "4b", 0, 0.5, 0.25], ["Pu", "16k", 0.0833, 0.2261, 0], ["Pb", "4a", 0, 0, 0.25], ["Pb", "8h", 0.1619, 0.6619, 0]], "relaxed_in": "r²SCAN", "before_relaxation": {"source": "a calculated one from the Materials Project", "space_group": "I4/mcm", "cell": {"a": 12.411, "c": 5.955}, "sites": [["Pu", "4b", 0, 0.5, 0.25], ["Pu", "16k", 0.0784, 0.2272, 0], ["Pb", "4a", 0, 0, 0.25], ["Pb", "8h", 0.1647, 0.6647, 0]]}}, "notes_on_the_results": {"notes": ["Learned potentials relaxed some other structures of this formula and put them higher, and DFT didn't calculate them, so one may still be lower. The nearest is in space group P6_3/mcm, and is estimated to lie about 50 meV per atom higher.", "The relaxed crystal is itself among the listed phases, one from the Materials Project, and the Materials Project or the COD lists a sample in its space group.", "Spin–orbit coupling's change in the states at the Fermi level is so large that it may come from a sharp peak in the density of states, and is then unreliable."]}, "run_times": {"relaxation_and_ground_state": ["r²SCAN single point (16 atoms, 24 k-points, spin-polarised): 3.8 min on 4 vCPUs (Intel Xeon).", "r²SCAN single point, 14 runs (spin-polarised): from 83 s (16 atoms, 160 k-points, light settings) to 3.6 h (32 atoms, 96 k-points, light settings) on 16 vCPUs (Intel Xeon), summing to 5.4 h.", "r²SCAN single point, 4 runs (32 atoms, 80 k-points, spin-polarised, light settings): 12 to 37 min each on 32 vCPUs (Intel Xeon), summing to 98 min.", "r²SCAN relaxation, 3 runs (spin-polarised): from 7.8 min (16 atoms, 81 k-points, 6 steps) to 40 min (32 atoms, 48 k-points, 9 steps) on 16 vCPUs (Intel Xeon), summing to 58 min.", "r²SCAN relaxation (32 atoms, 54 k-points, spin-polarised, 6 steps): 2.4 h on 32 vCPUs (Intel Xeon).", "r²SCAN single point, with its SCF unconverged, 2 runs (32 atoms, spin-polarised, light settings): 19 min (80 k-points) and 62 min (96 k-points) on 16 vCPUs (Intel Xeon).", "r²SCAN single point, out of memory (32 atoms, 96 k-points, spin-polarised, light settings): 5 s on 32 vCPUs (Intel Xeon).", "r²SCAN relaxation, with its SCF unconverged (32 atoms, 54 k-points, spin-polarised): 18 min on 16 vCPUs (Intel Xeon).", "r²SCAN single point with band energies (16 atoms, 192 k-points, bands at 82 k-points, spin-polarised): 6.5 min on 16 vCPUs (Intel Xeon).", "r²SCAN single point with density of states (16 atoms, 45 k-points, 360-point k-mesh for the density of states, spin-polarised): 1.8 min on 16 vCPUs (Intel Xeon).", "r²SCAN+SOC single point with density of states (16 atoms, 45 k-points, 360-point k-mesh for the density of states): 25 min on 16 vCPUs (Intel Xeon).", "Together these used 265 vCPU-hours."]}}